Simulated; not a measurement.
{"formula": "Ca4CeNp3N8", "space_group": "R-3m", "property": "band gap", "method": {"name": "HSE06, without phonons or spin–orbit coupling", "program": "dft", "known_error": "We have no test on such magnets, and in our tests on four magnetic dioxides of actinides HSE06 missed the measured gap by 0.3 eV on average."}, "notes": ["Whether the gap is direct is left open, since the calculated cell is nearly 4 copies of a smaller one, whose bands it folds together.", "HSE06 with spin–orbit coupling isn't set up here for magnets.", "Spin–orbit coupling, which is left out, splits a partly filled f shell, and may change this gap markedly.", "The remaining notes are on the crystal's structure and ground state.", "r²SCAN leaves the 4f electron of trivalent Ce at the Fermi level, which can make an insulator a metal. A partly filled 4f shell has several states in r²SCAN, and a calculation can end in one that is up to 0.1 eV per atom above the lowest.", "A partly filled 5f shell has several states in r²SCAN, and a calculation can end in one that is up to 0.1 eV per atom above the lowest, with another gap and another ranking of the magnetic orders. In our tests, r²SCAN's volumes for metals with moments on uranium, plutonium or americium ran from 6% too small to 15% too large.", "The ground state's moments on neptunium are the spins alone, without the orbital moments that spin–orbit coupling brings. The real moments on neptunium, and their order, may be quite different, and in many such metals they vanish.", "DFT can miss strong correlation in the 5f bands of neptunium, so the real states at the Fermi level may be quite different.", "r²SCAN can give a metal moments that are too large, or that the real one lacks, and can choose the wrong order."], "caution": "Some of these results are doubtful; see the notes after them.", "structure": {"cell": {"a": 7.047, "c": 17.1}, "sites": [["Ca", "3a", 0, 0, 0], ["Ca", "9e", 0.5, 0, 0], ["Ce", "3b", 0, 0, 0.5], ["Np", "9d", 0.5, 0, 0.5], ["N", "6c", 0, 0, 0.2396], ["N", "18h", 0.1632, 0.8368, 0.0933]], "relaxed_in": "r²SCAN", "starting_structure": "a calculated one from the Alexandria database"}, "values": {"band_gap_eV": 0.8, "gap_type": null, "least_direct_gap_eV": null, "band_gap_with_spin_orbit_eV": null}, "ground_state": {"method": "r²SCAN", "program": "dft", "energy_above_hull_meV_per_atom": 3, "band_gap_eV": 0.0, "band_gap_with_spin_orbit_eV": 0.0, "magnetic_order": "ferromagnetic", "kind_of_order_is_decided_in_this_method": false}, "notes_on_the_results": {"notes": ["HSE06's state is the lower of two that were found with the d or f orbitals filled differently, by 2 meV per atom.", "The structure was relaxed as a metal's, since r²SCAN leaves it no gap.", "The remaining notes are on the crystal's structure and ground state.", "The magnetic order is undecided, since the lowest states are too close to rank with confidence.", "The gap depends on the order: in r²SCAN and on the same k-points, another state, with opposed spins and no net moment, has a gap of 0.23 eV.", "The ground state's bands, in r²SCAN, touch or overlap only slightly, and that functional can close a real gap."]}, "run_times": {"this_property": ["HSE06 single point, 2 runs (16 atoms, 4×4×4 k-mesh, spin-polarised): 5.2 to 44 min each on 16 vCPUs (Intel Xeon).", "PBEsol+U single point, 2 runs (16 atoms, 2×2×2 k-mesh, spin-polarised): 14 to 27 s each on 4 vCPUs (Intel Xeon).", "PBEsol+U search for the lowest filling of the orbitals (16 atoms, 2×2×2 k-mesh, spin-polarised, light settings): 2.2 min on 4 vCPUs (Intel Xeon).", "HSE06 single point with band energies (16 atoms, 4×4×4 k-mesh, bands at 7 k-points, spin-polarised): 38 min on 16 vCPUs (Intel Xeon).", "Together these used 24 vCPU-hours."]}}